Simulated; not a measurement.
{"formula": "C30H26Co3O16", "space_group": "P-1", "property": "effective masses", "method": {"name": "r²SCAN+rVV10 without spin–orbit coupling or phonons, as the bare bands' conductivity masses, averaged over each edge's carriers at 300 K", "program": "The DFT code and BoltzTraP2 26.3.1"}, "notes": ["A carrier's mass is the harmonic mean over directions.", "The distance to the next band is the least at one k-point, among the states within 0.1 eV of the edge.", "A density-of-states mass is that of one band with both spins which would hold as many carriers.", "The moments are held in their order, which a real crystal may have lost at 300 K. Another order, even of nearly the same energy, can halve or double a heavy mass.", "Values are capped at 50 mₑ. A heavier mass is only rough, and the interpolation's noise can make it far too light.", "Coordinates of k are in the reciprocal axes of the conventional cell.", "The remaining notes are on the crystal's structure and ground state.", "Without a U, the gap in r²SCAN+rVV10 of a compound with moments on an open d shell can be several times too narrow.", "r²SCAN+rVV10 can choose the wrong magnetic order, or give one to a crystal that really has none."], "caution": "Some of these results are doubtful; see the notes after them.", "structure": {"cell": {"a": 6.53, "b": 10.073, "c": 12.24, "alpha": 74.55, "beta": 75.76, "gamma": 86.04}, "sites": [["Co", "1a", 0, 0, 0], ["Co", "2i", 0.4833, 0.0905, 0.0814], ["H", "2i", 0.1144, 0.6275, 0.4929], ["H", "2i", 0.1055, 0.1267, 0.1756], ["H", "2i", 0.1131, 0.2973, 0.3394], ["H", "2i", 0.2003, 0.3669, 0.0553], ["H", "2i", 0.2022, 0.0201, 0.27], ["H", "2i", 0.2562, 0.8834, 0.1136], ["H", "2i", 0.3073, 0.5543, 0.1228], ["H", "2i", 0.2778, 0.2212, 0.92], ["H", "2i", 0.3225, 0.4283, 0.6669], ["H", "2i", 0.4322, 0.6095, 0.7428], ["H", "2i", 0.4298, 0.1567, 0.3628], ["H", "2i", 0.5088, 0.2744, 0.875], ["H", "2i", 0.5111, 0.0787, 0.5599], ["C", "2i", 0.0005, 0.5755, 0.2332], ["C", "2i", 0.0233, 0.3083, 0.5179], ["C", "2i", 0.0738, 0.6831, 0.2763], ["C", "2i", 0.0699, 0.2666, 0.6273], ["C", "2i", 0.0859, 0.4123, 0.1154], ["C", "2i", 0.1227, 0.6343, 0.8467], ["C", "2i", 0.1459, 0.5177, 0.1536], ["C", "2i", 0.1517, 0.2675, 0.4237], ["C", "2i", 0.1887, 0.7482, 0.8882], ["C", "2i", 0.2081, 0.4722, 0.7285], ["C", "2i", 0.2443, 0.1804, 0.6423], ["C", "2i", 0.2701, 0.5744, 0.77], ["C", "2i", 0.2759, 0.118, 0.7618], ["C", "2i", 0.3304, 0.1871, 0.4373], ["C", "2i", 0.3759, 0.1439, 0.5463], ["O", "2i", 0.046, 0.8329, 0.9189], ["O", "2i", 0.1285, 0.1413, 0.8453], ["O", "2i", 0.2198, 0.1114, 0.2179], ["O", "2i", 0.2593, 0.7219, 0.2444], ["O", "2i", 0.2841, 0.9618, 0.046], ["O", "2i", 0.3794, 0.7533, 0.8886], ["O", "2i", 0.3939, 0.2512, 0.9449], ["O", "2i", 0.4367, 0.0464, 0.774]], "relaxed_in": "r²SCAN+rVV10", "starting_structure": "a measured one from the Crystallography Open Database"}, "values": {"electron_mass_mₑ": 18, "electron_masses_by_direction_mₑ": {"at 3° from the normal to the bc plane": 12, "at 11° from [011]": 19, "at 2° from [01−1]": 36}, "electron_mass_within_layers_mₑ": 16, "electron_density_of_states_mass_mₑ": 8.2, "effective_density_of_conduction_states_at_300_K_per_cm3": 5.9e+20, "conduction_bottom_at": "zone-boundary point k = (0.5, 0, 0.5)", "distance_to_the_next_conduction_band_of_its_spin_eV": 0.11, "distance_to_the_conduction_bottom_of_the_other_spin_eV": 0.01, "hole_mass_mₑ": "over 50", "hole_masses_by_direction_mₑ": {"at 2° from a": "over 50", "at 7° from b": "over 50", "at 4° from the normal to the ab plane": "over 50"}, "hole_mass_within_layers_mₑ": "over 50", "hole_density_of_states_mass_mₑ": 12, "effective_density_of_valence_states_at_300_K_per_cm3": 1.1e+21, "valence_top_at": "zone-boundary point k = (0.5, 0.5, 0)", "distance_to_the_next_valence_band_of_its_spin_eV": 0.0, "distance_to_the_valence_top_of_the_other_spin_eV": 0.05}, "ground_state": {"method": "r²SCAN+rVV10", "program": "dft", "energy_above_hull_meV_per_atom": 168, "magnetic_order": "ferrimagnetic", "kind_of_order_is_decided_in_this_method": false}, "notes_on_the_results": {"notes": ["Holes, whose edge lies at the zone-boundary point k = (0.5, 0.5, 0): 57 mₑ at 2° from a, 200 at 7° from b and 900 at 4° from the normal to the ab plane, with a harmonic mean of 130. Within the layers the mass runs from 57 mₑ at 2° from a to 200 at 6° from b, with a harmonic mean of 89. Their density-of-states mass, that of one band with both spins which would hold as many carriers as all their valleys do, is 12.4 mₑ. At the edge's own wavevector, the next band of its spin lies 0.03 eV lower. Among the states within 0.1 eV of the edge, that vertical distance falls to zero. The other spin's edge lies about 0.05 eV lower.", "The gap of these bands, 1.17 eV, is well under HSE06's, 2.94, but HSE06 can overstate the gaps of such compounds, so either may be the nearer.", "The remaining notes are on the crystal's structure and ground state.", "Its volume ends 5% smaller than in the measured structure from which it began. The calculation leaves out thermal and zero-point expansion.", "The magnetic order is undecided, since the lowest states are too close to rank with confidence."], "on_the_method": {"known_error": "We have no test on magnets or on bands as narrow as its electrons' and holes', whose masses depend strongly on the functional, and whose real carriers often hop as small polarons."}}, "run_times": {"this_property": ["r²SCAN+rVV10 single point with band energies, 4 runs (75 atoms, 60 k-points, spin-polarised): from 2.0 min (bands at 38 k-points) to 5.1 min (bands at 320 k-points) on 16 vCPUs (AMD EPYC), summing to 15 min.", "BoltzTraP2, band interpolation and Boltzmann transport (75 atoms, 12 bands, 166 irreducible k-points): 4 s on 4 vCPUs (AMD EPYC).", "Together these used 4.1 vCPU-hours."]}}